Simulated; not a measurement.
{"film": "Mo5Si3", "face": "Mo₅Si₃(110)", "precursor": "Mo(C6H6)2", "co_reactants": ["Si2H6"], "abbreviations": {"C6H6": "benzene, C6H6"}, "about": "A calculated cycle of thermal atomic layer deposition (ALD), in growth on one face of the film itself, so it says nothing of nucleation on another material. Its values are calculated, and use a measurement only where they say so. The precursor and the process may never have been tried, and volatility wasn't calculated. * marks an adsorbed species, (g) a gas and (s) a solid. Formulas show which atoms are joined, and no multiple bonds.", "caveat": "In rev-vdW-DF2's tests of this slab with Cl, CO and an adatom, a finer k-mesh than the energies' moved an energy of adsorption by up to 0.01 eV (0.7%), a wider cell (where the site was the same) by 0.010 eV (0.5%), and more held layers by 0.11 eV (5.8%), where the percentages are of those energies' mean size.", "series": ["Thermal ALD on Mo₅Si₃(110) with Si2H6, in which the metal's precursor changes", "Thermal ALD on Mo₅Si₃(110) from Mo(C6H6)2, in which the co-reactant changes", "Thermal ALD from Mo(C6H6)2 and Si2H6, in which the film or its face changes"], "conditions": "Mo(C6H6)2 at 10 Pa for 2 s, then Si2H6 at 100 Pa for 10 s, each followed by 5 s in vacuum.", "method": {"slab": "The slab was cut from the crystal at rev-vdW-DF2's lattice (a = 9.661, c = 4.905 Å), and is 6.8 Å thick, with its lowest 39% of atoms held and Si outermost. In rev-vdW-DF2 it had the lowest surface energy of 18 endings of 3 low-index faces that aren't polar, each in its smallest cell, at chemical potentials midway between those of the film's equilibria with its two neighbouring solids.", "dft": "Plane-wave PAW DFT in our DFT code. Each adsorbed fragment and each step was calculated alone on a slab about 11 to 14 Å wide. Learned potentials proposed poses and paths, and rev-vdW-DF2 gave the structures and the adsorbates' harmonic vibrations. r²SCAN+rVV10, optB88-vdW and RPBE are single points on those. optB88-vdW is close kin to rev-vdW-DF2, so their agreement shows little. RPBE has no dispersion, and can leave a molecule unbound on those structures, which acts as a false barrier to its landing, so its kinetics means little for bulky precursors.", "network": "The steps were listed by rule: the loss of each ligand, the scissions of small fragments, chosen transfers of H and of ligands, and the ways to volatile products. A step outside that list may be faster. A metal complex or silane that any of our cycles doses is taken only in the pose in which it lands, even where a step makes it on the face. Some have a form that is lower by 0.2 to about 2 eV, so such a step can be far too slow. A larger ligand breaks down only by the one or two routes that a rough search with the learned potential PET-MAD found easiest, and takes H in one order. That choice matters: for one Ru precursor, adding other cycles' carbon fragments cut the growth 7 to 600 times, and the precursor's own deposition thousands of times.", "rates": "Harmonic transition-state theory, on the adsorbates' own modes less a saddle's lowest, with those under 50 cm⁻¹ raised to that, and ideal gases with their full entropy. There's no tunnelling, and equivalent paths count once. Diffusion and a molecule's landing in its adsorbed state are assumed to have no barrier. An atom joins or leaves a solid, with no barrier, as a bare adatom. On a flat face a lone one usually lies well above the solid, so the last ligand may leave more easily at a real step or island. A metal atom can also do so with one of the face's O, as at a kink, and in a further run with one halogen. Either can give etching, which may or may not be real. Where DFT's layers of a compound film's own elements, or of Al or Zn, gather into islands, atoms also pass straight between those and the solids, which can speed etching as well as growth, though a step's values are a lone adatom's. Other atoms first have to leave theirs.", "simulation": "Our own mean-field rate equations, with 15 sites a nm² and nothing fitted to measurements, ran from the clean face for up to 100 cycles. Residues can go on building up for thousands, so even a growth that isn't marked as still changing may later fall, or stop. By-products never return, one with a metal, Si or B but no C or H leaves no faster than its vapour pressure in that functional allows (where it isn't also a reactant, and the calculated solids and 100 Pa of O2 can make it up; RPBE's is often many powers of ten above the others', and can give false etching), and the face keeps its structure. In a cycle, residues stay on top and block the face, and a solid that their chemical potentials favour is only noted. The precursor was also run by itself, on the steps that all its cycles on this face share, and once more with its metal's carbides, nitrides, oxides and phosphides free to grow and one atomic layer of the film within reach. Any carbon of its own can also become graphite, with no barrier, in a third such run, and in no other. In those three its own O, and its N except on a nitride, are crowded as its other fragments are. No other solid has a surface of its own, so the model can miss the growth of an oxide that ends a real window. The cycles ended sooner only where they repeated exactly, or were very slow to integrate. Any others are marked as still changing if their deposit varied by over 5% plus 0.005 atoms a nm² in the last 30, unless they swing. A swing's mean can depend on the time steps. The metal and each calculated compound of the film's two elements can grow, with no barrier to nucleation or to mixing, though a bare metal atom reaches a compound only through its pure solid, and one atomic layer of the earlier film can react in each cycle, or in the whole of a reactant's run by itself. Many windows rest on that depth. Si or B that nothing takes up stays adsorbed, so its dose limits itself by assumption. Bare foreign adatoms that are under 1e-20 a site name no solid, unless the face also holds islands of them, or bare carbon chains.", "crowding": "A fragment's binding weakens as in DFT's layers of it, or of one with the same two or more atoms other than H, and steeply beyond the densest, which a small cell can make too sharp for a large ligand. Any other, and NH3, is raised by the layer's spreading pressure times its van der Waals footprint, and if it's volatile by at most its binding. Any attraction in DFT's layers is left out, unless single atoms gather into islands. A gas with a calculated vapour pressure counts as volatile above 1e-4 Pa, a sharp switch that can itself start or stop the growth. Only this cycle's own layers lend their curves, so another cycle on this face may crowd the same fragment differently. A molecule that may lie on top of the layer takes almost no room, so one that evaporates slowly can pile up past a layer. A metal complex's saddle is raised as its reactants are, and any other by the mean of its two sides. There are no hydrogen bonds between unlike species, so NH3 and H2O are hindered too much. In 5678 of our rev-vdW-DF2 calculations of a fragment or a saddle in a layer of another, made after this rule was chosen, the mean rise was 0.52 eV, and 0.80 eV by this rule, whose mean error was 0.50 eV (77% of the rises' mean size). 40% of those layers were of O, CO, Cl or F, and 75% on pure metals. A full layer can jam, since a step's products need their whole size in it, which can give a false lack of growth. Growth can be very sensitive to those sizes: making one residue 7% smaller cut one cycle's a hundredfold, and giving fragments that differ only in H their own sizes, in place of one, moved some onsets by over 200 K, in several functionals alike. The model also assumes that H crowds only H, that bare metal atoms crowd only each other, that a co-reactant's own O, N, halogen, Si, B, Al or Zn species crowd only each other (but for O beside a halide or oxide precursor), and that all the rest crowd each other. In DFT's layers those groups do crowd each other. The assumption stands in for a real layer's defects and for reactions on top of it, so the groups' amounts can add up to more than a real face holds. One further run has a single group. Where a layer was calculated in two cells, and its lone fragment binds more strongly in the wider one than in the narrower, that gain is left out, as is any smaller repulsion."}, "checks_against_measurements": ["This model missed our pass mark against published processes (70% of each outcome right, and temperatures within 50 K, better than guessing their median and 75% in order). So did an earlier version, whose cases guided its changes. It ran at its own doses, on flat faces, and is fitted to no case, but wasn't built blind to any. Growth counted, self-limited or not, at any temperature that the paper tried, unless one foreign solid stayed favoured. The figures are rev-vdW-DF2's. Its new cases are too few for a pass. Of 6 processes that grew the metal, it grew it in 3, but all of those are just old cases with one more dose. In 6 that grew an oxide or a nitride, it grew no metal, but nothing else either. For 7 precursors, its temperatures of decomposition were a mean 219 K from the published ones (42% of the absolute temperature; +162 K with its sign), or 120 K (23%; +40 K) if their carbon can become graphite, against 85 K for guessing their median. Many of the published ones are only upper bounds, and one is disputed. On the old cases, which are no test of the changes, it grew the metal in 19 of the 24 that did (RPBE in 4, and rev-vdW-DF2 in 2 if every adsorbate crowds every other), and wrongly in 3 of the 11 that didn't. It was off by 78 K (16%; +58 K) in 18 lowest reported temperatures of growth, against 47 K for guessing, and by 267 K (50%; +255 K) in 8 of decomposition, or 126 K (24%; +37 K) with graphite, against 86 K. Temperatures outside 50 to 650 °C count as those ends, and without graphite 9 of the 15 precursors didn't decompose below 650 °C. Most of the processes that grew the metal burn the ligands of Ru, Rh or Ir, and none confirms the model's growth from a chloride, or of a silicide or an aluminide.", "The model also missed our pass mark on published processes for Co, Cu, Ni, Pt, W and four nitrides, with no silicide or aluminide among them. They were listed beforehand, but the model was then changed after runs on closely related cycles, and a few weren't calculated. In rev-vdW-DF2 it grew the metal in 13 of 15 that did (7 if every adsorbate crowds every other, and 4 in RPBE), though two of those were only a Cu precursor's own decomposition. The count stayed at 13 until more of nitrogen's steps were added, which made it 14, but that came after these results had been seen, so the gain is no test. It grew the metal in just 2 of 12 more that had been set aside as poorer tests. It grew a conducting nitride in 2 of 10 that did, and only from 450 °C. Of 28 that gave an oxide, another nitride or nothing, it wrongly grew the conductor in 11 (4 with that crowding), and nothing in 14. With O₂ or O₃ as the only co-reactant, all 12 processes of Co, Cu, Ni and W really gave oxides, but it gave the metal in 7. It was off by a mean 122 K (23% of the absolute temperature; +89 K with its sign) in 11 lowest reported temperatures of growth, most of all on the nitrides, against 79 K for guessing their median. In 11 temperatures of decomposition, many only bounds and none on Cu or Ni, it was off by 264 K (51%; +264 K), or 135 K (26%; +84 K) with graphite, against 66 K. Those figures count as 650 °C the 2 that didn't grow below that, and the 7 that didn't decompose (1 with graphite).", "Against the tabulated enthalpies of 26 whole reactions of 12 precursors (halides, carbonyls and RuO₄), for each molecule of precursor, the mean absolute error was 1.57 eV (47% of the mean size) in rev-vdW-DF2, 1.59 (47%) in r²SCAN+rVV10, 1.94 (57%) in optB88-vdW and 1.76 (52%) in RPBE. Every one was too far uphill in every method, so the methods' spread doesn't show this error. VASP repeated three of them in all but RPBE, and was a further 0.05 to 0.36 eV uphill (2% to 13% of the error). In rev-vdW-DF2, 93 differences between them of over 0.3 eV (5.1 on average) were 15% off, and 95% had the right sign. So rev-vdW-DF2 missed our pass mark (0.5 eV and 15%). For 3 that burn two precursors' ligands, the mean absolute error was 5.53 eV (8.9% of the mean size) in rev-vdW-DF2, 4.46 (7.1%) in r²SCAN+rVV10, 5.67 (9.1%) in optB88-vdW and 4.88 (7.8%) in RPBE. So rev-vdW-DF2 missed our pass mark (the same).", "Against 15 barriers of small molecules on Ru, Rh, Ir and NiAl, derived from measurements (three are those of functionals that match molecular beams, one of them RPBE), the mean absolute error was 0.41 eV (46% of the mean size) in rev-vdW-DF2, 0.50 (55%) in r²SCAN+rVV10, 0.35 (39%) in optB88-vdW and 0.16 (18%) in RPBE. On average rev-vdW-DF2 put the 7 from the gas 0.56 eV (77%) too low, the 5 splittings on the surface 0.29 eV (31%) too low and the 3 recombinations 0.28 eV (22%) too high. In rev-vdW-DF2, 29 differences between them of over 0.2 eV (0.87 on average) were 58% off, and 86% had the right sign. So rev-vdW-DF2 missed our pass mark (0.2 eV and 25%, with differences under 50% off and 85% right in sign). RPBE met it. Trends between faces are barely tested. No measured case had a halogen, a precursor or a large ligand, or was on Mo or a silicide.", "Against 9 binding energies of H, O and small molecules on Ru, Rh and Ir, derived from measurements, the mean absolute error was 0.33 eV (29% of the mean size) in rev-vdW-DF2, 0.49 (43%) in r²SCAN+rVV10, 0.33 (29%) in optB88-vdW and 0.29 (25%) in RPBE. In rev-vdW-DF2, all of them were too strong. RPBE's error is mostly that of NH₃ and two alkanes, which it binds too weakly or not at all. In rev-vdW-DF2, 7 differences between them of over 0.2 eV (0.61 on average) were 25% off, and 100% had the right sign. So rev-vdW-DF2 missed our pass mark (0.2 eV and 25%, with differences under 50% off and 85% right in sign). Trends between faces are barely tested. No measured case had a halogen, a precursor or a large ligand, or was on Mo or a compound."], "this_network": {"fragments": 46, "steps": {"with a saddle": 52, "with no saddle on their lowest proposed path": 1, "with an estimated top": 3, "dropped, since a fragment of theirs falls apart by itself": 1}, "layers": 11}, "how_steps_are_given": "Each functional's list is the reaction energy and the barrier (electronic, in eV), and log10 of the rate constant per second at 200, 300 and 400 °C. All are for the bare face, and count from reactants that lie apart, so crowding changes them. A rate is the constant times each reactant's coverage, and a landing's is for one site at its dose's pressure. The bonds and the prefactor are rev-vdW-DF2's, and the prefactor goes with the electronic barrier at 300 °C. The lists of fastest steps rank only scissions, chosen transfers and desorption, and not additions or most other reverse steps, which may be faster.", "cycle": {"simulation": "rev-vdW-DF2's at 650 °C", "outcome": "self-limited growth, off the film's composition, with solid C favoured", "its last cycle's balance for each Mo atom, to two figures, without traces but with side reactions, which an endless supply of gas can make huge": "Mo(C6H6)2(g) + Si2H6(g) → MoSi2(s) + 6 C2H2(g) + 3 H2(g)", "route": "One closed route along that cycle's net flows, for one unit of MoSi2. Others run beside it, so its net reaction needn't be the balance.", "net": {"reaction": "Mo(C6H6)2(g) + Si2H6(g) → MoSi2(s) + 6 C2H2(g) + 3 H2(g)", "electronic energy, and free energy at 200, 300 and 400 °C with each gas at 1 bar, in eV": {"rev-vdW-DF2": [10.9, 5.15, 4.09, 3.01], "r²SCAN+rVV10": [11.5, 5.75, 4.68, 3.6], "optB88-vdW": [10.94, 5.19, 4.12, 3.05], "RPBE": [9.87, 4.12, 3.06, 1.98]}, "agreement": "The functionals agree on the sign at 300 °C, where they differ by up to 1.62 eV, or 41% of its mean size.", "by_other_methods": {"about": "Enthalpy at 298 K, partly from measurement. The gases and the solid's free atoms are in each method, in Gaussians, with rev-vdW-DF2's vibrations. The atoms condense by their elements' measured enthalpies of sublimation (CRC Handbook, 2000), and a compound forms from its elements in rev-vdW-DF2. It has no spin–orbit coupling, whose lowering of a heavy atom would put deposition further downhill. No rate or simulation uses it. Against the tabulated enthalpies of 12 reductions of gaseous halides and oxides by H₂, the mean absolute error was 0.46 eV (20% of the mean size) in ωB97M-V, 0.55 (23%) in ωB97M(2) and 0.35 (15%) in CCSD(T). So ωB97M-V missed our pass mark (0.5 eV and 15%). On the 26 reactions by which the slabs' methods were checked, the mean absolute error was 0.72 eV (21% of the mean size) in ωB97M-V, 0.85 (25%) in ωB97M(2) and 0.32 (9.4%) in CCSD(T). On the 3 that burn ligands, the mean absolute error was 1.68 eV (2.7% of the mean size) in ωB97M-V, 1.68 (2.7%) in ωB97M(2) and 0.32 (2.1%) in CCSD(T) (on the 1 that gave a value). No scored case had Rh or Ir.", "enthalpy_at_25_°C_eV": {"CCSD(T)": 8.72, "ωB97M-V": 8.96, "ωB97M(2)": 9.59}}}, "doses": [{"dose": "Mo(C6H6)2", "sum": "Mo(C6H6)2(g) + 2 Si* → MoSi2(s) + 2 cyclo[CCCHCHCHCH]* + 2 H2(g)", "steps": [{"step": "Mo(C6H6)2(g) → Mo(C6H6)2*", "rev-vdW-DF2": [-1.07, 0.0, 3.7, 3.7, 3.6], "r²SCAN+rVV10": [-1.21, 0.0, 3.7, 3.7, 3.6], "optB88-vdW": [-1.2, 0.0, 3.7, 3.7, 3.6], "RPBE": [-0.16, 0.0, 1.2, 1.1, 1.2]}, {"step": "Mo(C6H6)2* → Mo(cyclo[CCHCHCHCHCH])(C6H6)* + H*", "rev-vdW-DF2": [-1.98, 0.72, 6.5, 7.6, 8.3], "r²SCAN+rVV10": [-2.07, 0.8, 5.7, 6.8, 7.7], "optB88-vdW": [-1.93, 0.85, 5.1, 6.4, 7.3], "RPBE": [-1.09, 1.42, -0.9, 1.4, 3.1], "bonds_at_the_saddle": "C–H 1.62 Å", "log10_prefactor": 13.9}, {"step": "Mo(cyclo[CCHCHCHCHCH])(C6H6)* → Mo(C6H6)* + cyclo[CCHCHCHCHCH]*", "rev-vdW-DF2": [-0.61, 0.69, 5.5, 6.7, 7.6], "r²SCAN+rVV10": [-0.64, 0.78, 4.6, 6.0, 7.0], "optB88-vdW": [-0.58, 0.74, 4.9, 6.3, 7.2], "RPBE": [-0.71, 0.98, 2.4, 4.2, 5.4], "bonds_at_the_saddle": "Mo–C 2.70 Å", "log10_prefactor": 12.8}, {"step": "Mo(C6H6)* → Mo(cyclo[CCHCHCHCHCH])* + H*", "rev-vdW-DF2": [0.69, 1.62, -3.3, -0.5, 1.4], "r²SCAN+rVV10": [0.72, 1.72, -4.4, -1.4, 0.6], "optB88-vdW": [0.75, 1.73, -4.5, -1.5, 0.5], "RPBE": [0.97, 1.81, -5.3, -2.2, -0.1], "bonds_at_the_saddle": "C–H 1.54 Å", "log10_prefactor": 13.7}, {"step": "Mo(cyclo[CCHCHCHCHCH])* → Mo* + cyclo[CCHCHCHCHCH]*", "note": "Its top is the highest of several saddles.", "rev-vdW-DF2": [1.47, 2.29, -10.8, -6.5, -3.4], "r²SCAN+rVV10": [1.55, 2.52, -13.2, -8.5, -5.2], "optB88-vdW": [1.28, 2.06, -8.3, -4.4, -1.7], "RPBE": [1.08, 2.11, -8.8, -4.8, -2.1], "bonds_at_the_saddle": "Mo–C 3.48 Å", "log10_prefactor": 13.7}, {"step": "cyclo[CCHCHCHCHCH]* → cyclo[CCCHCHCHCH]* + H*", "times": "2", "rev-vdW-DF2": [-0.53, 0.77, 5.6, 6.8, 7.7], "r²SCAN+rVV10": [-0.67, 0.8, 5.3, 6.6, 7.5], "optB88-vdW": [-0.5, 0.88, 4.5, 5.9, 6.9], "RPBE": [-0.46, 1.06, 2.6, 4.3, 5.5], "bonds_at_the_saddle": "C–H 1.56 Å", "log10_prefactor": 13.6}, {"step": "2 H* → H2*", "times": "2", "note": "Its top is the highest of several saddles.", "rev-vdW-DF2": [1.01, 1.18, 2.1, 4.3, 6.0], "r²SCAN+rVV10": [1.17, 1.29, 0.9, 3.4, 5.2], "optB88-vdW": [0.96, 1.14, 2.5, 4.7, 6.3], "RPBE": [0.86, 1.11, 2.8, 5.0, 6.5], "bonds_at_the_saddle": "H–H 0.76 Å", "log10_prefactor": 14.8}, {"step": "H2* → H2(g)", "times": "2", "rev-vdW-DF2": [0.06, 0.06, 11.4, 11.4, 11.3], "r²SCAN+rVV10": [0.05, 0.05, 11.5, 11.4, 11.4], "optB88-vdW": [0.07, 0.07, 11.3, 11.2, 11.2], "RPBE": [-0.01, 0.0, 12.2, 12.0, 11.8], "log10_prefactor": 11.9}, {"step": "Mo* → Mo(s)", "reaction_energy_eV": {"rev-vdW-DF2": -1.62, "r²SCAN+rVV10": -1.6, "optB88-vdW": -1.6, "RPBE": -1.41}}, {"step": "1/2 Mo(s) + Si* → 1/2 MoSi2(s)", "times": "2", "reaction_energy_eV": {"rev-vdW-DF2": -0.9, "r²SCAN+rVV10": -0.98, "optB88-vdW": -0.83, "RPBE": -0.88}}]}, {"dose": "Si2H6", "sum": "2 cyclo[CCCHCHCHCH]* + Si2H6(g) → 6 C2H2(g) + H2(g) + 2 Si*", "steps": [{"step": "cyclo[CCCHCHCHCH]* → CCHCHCHCHC*", "times": "2", "rev-vdW-DF2": [0.61, 1.52, -1.5, 1.1, 3.0], "r²SCAN+rVV10": [0.55, 1.71, -3.5, -0.5, 1.6], "optB88-vdW": [0.67, 1.61, -2.5, 0.4, 2.4], "RPBE": [0.95, 1.77, -4.2, -1.0, 1.2], "bonds_at_the_saddle": "C–C 2.14 Å", "log10_prefactor": 14.5}, {"step": "CCHCHCHCHC* → 2 CHCHC*", "times": "2", "rev-vdW-DF2": [0.54, 1.54, -2.3, 0.4, 2.3], "r²SCAN+rVV10": [0.56, 1.74, -4.5, -1.4, 0.8], "optB88-vdW": [0.66, 1.61, -3.1, -0.3, 1.7], "RPBE": [0.68, 1.67, -3.7, -0.8, 1.3], "bonds_at_the_saddle": "C–C 2.24 Å", "log10_prefactor": 13.9}, {"step": "Si2H6(g) → SiH3SiH2* + H*", "note": "No minimum was found for Si2H6*, whose pieces stand for it.", "rev-vdW-DF2": [-2.02, 0.0, 5.0, 5.0, 4.9], "r²SCAN+rVV10": [-2.23, 0.0, 5.0, 5.0, 4.9], "optB88-vdW": [-1.83, 0.0, 5.0, 5.0, 4.9], "RPBE": [-1.02, 0.0, 5.0, 5.0, 4.9]}, {"step": "SiH3SiH2* → SiH2* + SiH3*", "rev-vdW-DF2": [-0.72, 0.34, 9.3, 9.9, 10.3], "r²SCAN+rVV10": [-0.66, 0.38, 8.9, 9.5, 10.0], "optB88-vdW": [-0.79, 0.44, 8.2, 9.0, 9.5], "RPBE": [-0.7, 0.49, 7.6, 8.5, 9.1], "bonds_at_the_saddle": "Si–Si 3.86 Å", "log10_prefactor": 12.8}, {"step": "CHCHC* → CHC* + CH*", "times": "4", "rev-vdW-DF2": [0.1, 0.84, 4.9, 6.3, 7.4], "r²SCAN+rVV10": [0.1, 0.85, 4.8, 6.3, 7.3], "optB88-vdW": [0.08, 0.86, 4.7, 6.2, 7.2], "RPBE": [0.13, 0.83, 5.0, 6.4, 7.5], "bonds_at_the_saddle": "C–C 1.91 Å", "log10_prefactor": 13.8}, {"step": "SiH3* → SiH2* + H*", "rev-vdW-DF2": [0.0, 0.61, 6.9, 7.9, 8.7], "r²SCAN+rVV10": [0.0, 0.59, 7.1, 8.1, 8.8], "optB88-vdW": [0.0, 0.64, 6.5, 7.6, 8.4], "RPBE": [0.01, 0.56, 7.4, 8.3, 9.0], "bonds_at_the_saddle": "Si–H 1.83 Å", "log10_prefactor": 13.3}, {"step": "SiH2* → SiH* + H*", "times": "2", "rev-vdW-DF2": [-0.3, 0.32, 9.5, 10.0, 10.4], "r²SCAN+rVV10": [-0.38, 0.19, 10.9, 11.2, 11.4], "optB88-vdW": [-0.24, 0.39, 8.8, 9.4, 9.9], "RPBE": [-0.25, 0.24, 10.3, 10.7, 10.9], "bonds_at_the_saddle": "Si–H 1.88 Å", "log10_prefactor": 12.8}, {"step": "SiH* → Si* + H*", "times": "2", "rev-vdW-DF2": [0.0, 0.35, 9.8, 10.4, 10.8], "r²SCAN+rVV10": [0.0, 0.4, 9.2, 9.9, 10.4], "optB88-vdW": [0.08, 0.36, 9.7, 10.3, 10.7], "RPBE": [-0.04, 0.26, 10.7, 11.2, 11.5], "bonds_at_the_saddle": "Si–H 2.01 Å", "log10_prefactor": 13.5}, {"step": "CHC* + H* → C2H2*", "times": "4", "rev-vdW-DF2": [-0.45, 1.18, 0.5, 2.6, 4.2], "r²SCAN+rVV10": [-0.51, 1.23, -0.1, 2.2, 3.7], "optB88-vdW": [-0.48, 1.23, -0.1, 2.1, 3.7], "RPBE": [-0.55, 1.16, 0.7, 2.8, 4.3], "bonds_at_the_saddle": "C–H 1.54 Å", "log10_prefactor": 13.0}, {"step": "2 CH* → C2H2*", "times": "2", "rev-vdW-DF2": [-0.11, 1.46, -2.8, -0.1, 1.9], "r²SCAN+rVV10": [-0.1, 1.59, -4.3, -1.3, 0.8], "optB88-vdW": [-0.14, 1.5, -3.2, -0.4, 1.6], "RPBE": [-0.17, 1.45, -2.7, 0.0, 2.0], "bonds_at_the_saddle": "C–C 1.96 Å", "log10_prefactor": 12.8}, {"step": "C2H2* → C2H2(g)", "times": "6", "rev-vdW-DF2": [2.72, 2.72, -10.9, -6.0, -2.6], "r²SCAN+rVV10": [2.94, 2.94, -13.3, -8.0, -4.2], "optB88-vdW": [2.65, 2.65, -10.1, -5.4, -2.0], "RPBE": [2.07, 2.07, -3.9, -0.2, 2.3], "log10_prefactor": 17.9}, {"step": "2 H* → H2*", "values": "as above"}, {"step": "H2* → H2(g)", "values": "as above"}]}]}, "competing_reactions": {"fastest_steps_of_each_reactant_and_ligand": {"Mo(C6H6)2*": [{"step": "Mo(C6H6)2* → Mo(C6H6)2(g)", "rev-vdW-DF2": [1.07, 1.07, 5.8, 7.6, 8.8], "r²SCAN+rVV10": [1.21, 1.21, 4.3, 6.3, 7.7], "optB88-vdW": [1.2, 1.2, 4.4, 6.4, 7.8], "RPBE": [0.16, 0.16, 13.0, 13.1, 13.1], "log10_prefactor": 17.0}, {"step": "Mo(C6H6)2* → Mo(cyclo[CCHCHCHCHCH])(C6H6)* + H*", "values": "as above"}, {"step": "Mo(C6H6)2* → Mo(C6H6)* + C6H6*", "note": "Its top isn't a converged saddle, but is held where a learned potential's was.", "rev-vdW-DF2": [-2.3, -9.4, -5.4, -2.6], "r²SCAN+rVV10": [-2.44, 2.39, -10.9, -6.6, -3.6], "optB88-vdW": [-2.07, 2.28, -9.7, -5.6, -2.8], "RPBE": [-1.19, 2.82, -15.5, -10.4, -6.9], "log10_prefactor": 14.4}], "C6H6*": [{"step": "C6H6* → C6H6(g)", "rev-vdW-DF2": [0.53, 0.53, 11.9, 12.8, 13.1], "r²SCAN+rVV10": [0.62, 0.62, 10.9, 12.0, 12.8], "optB88-vdW": [0.42, 0.42, 13.0, 13.1, 13.1], "RPBE": [-0.87, 0.0, 13.0, 13.1, 13.1], "log10_prefactor": 17.5}, {"step": "C6H6* → cyclo[CCHCHCHCHCH]* + H*", "rev-vdW-DF2": [-0.29, 0.69, 7.8, 9.0, 9.8], "r²SCAN+rVV10": [-0.28, 0.77, 6.9, 8.2, 9.2], "optB88-vdW": [-0.43, 0.61, 8.6, 9.6, 10.4], "RPBE": [-0.61, 0.48, 10.0, 10.8, 11.4], "bonds_at_the_saddle": "C–H 1.64 Å", "log10_prefactor": 15.0}]}, "the_precursor_alone": {"about": "One dose and purge of the precursor on the clean face at 400 °C, in rev-vdW-DF2's simulation.", "gases_given_off_less_taken_up_per_nm2": {"H2(g)": 2.1, "Mo(C6H6)2(g)": -1.7}, "left_on_each_nm2": {"cyclo[CCCHCHCHCH]*": 1.7, "Mo(C6H6)*": 0.89, "Mo(cyclo[CCHCHCHCHCH])*": 0.82}, "one_of_its_routes": "Mo(C6H6)2(g) → Mo(C6H6)* + cyclo[CCCHCHCHCH]* + H2(g)", "steps": [{"step": "Mo(C6H6)2(g) → Mo(C6H6)2*", "values": "as above"}, {"step": "Mo(C6H6)2* → Mo(cyclo[CCHCHCHCHCH])(C6H6)* + H*", "values": "as above"}, {"step": "Mo(cyclo[CCHCHCHCHCH])(C6H6)* → Mo(C6H6)* + cyclo[CCHCHCHCHCH]*", "values": "as above"}, {"step": "cyclo[CCHCHCHCHCH]* → cyclo[CCCHCHCHCH]* + H*", "values": "as above"}, {"step": "2 H* → H2*", "values": "as above"}, {"step": "H2* → H2(g)", "values": "as above"}]}, "by_thermodynamics": {"about": "Each reactant's most favourable overall reaction by itself or with the film, whatever its rate, among the calculated solids and this network's gases, by rev-vdW-DF2's free energy at 300 °C.", "Mo(C6H6)2": {"reaction": "22/7 Mo5Si3(s) + Mo(C6H6)2(g) → 33/7 MoSi2(s) + 12 MoC(s) + 6 H2(g)", "electronic energy, and free energy at 200, 300 and 400 °C with each gas at 1 bar, in eV": {"rev-vdW-DF2": [-4.18, -7.85, -8.28, -8.75], "r²SCAN+rVV10": [-3.21, -6.88, -7.31, -7.78], "optB88-vdW": [-3.65, -7.32, -7.76, -8.23], "RPBE": [0.17, -3.5, -3.94, -4.4]}, "agreement": "The functionals agree on the sign at 300 °C, where they differ by up to 4.34 eV, or 64% of its mean size."}, "Si2H6": {"reaction": "2/7 Mo5Si3(s) + Si2H6(g) → 10/7 MoSi2(s) + 3 H2(g)", "electronic energy, and free energy at 200, 300 and 400 °C with each gas at 1 bar, in eV": {"rev-vdW-DF2": [-1.66, -2.59, -2.76, -2.93], "r²SCAN+rVV10": [-1.66, -2.59, -2.76, -2.93], "optB88-vdW": [-1.24, -2.17, -2.34, -2.52], "RPBE": [-1.24, -2.17, -2.34, -2.51]}, "agreement": "The functionals agree on the sign at 300 °C, where they differ by up to 0.42 eV, or 16% of its mean size."}}, "decomposition_in_the_gas": {"method": "Single points in Gaussian bases in our DFT code, on PBE0-D3(BJ) structures, for the single steps that a search with the learned potential OrbMol-v2 found likeliest. Saddles have transition-state theory's rates, and bonds that break without one a ceiling, from rejoining at every collision. The rates are for 10 Pa of the vapour in 100 Pa of N2, and are forward ones alone, so less is lost where the products rejoin. Surfaces, chains and routes of several steps aren't counted, and can be far faster. Against 5 measured rates of silanes' and aluminium alkyls' eliminations at high pressure, the rates were off by a mean factor of 18.1 in ωB97M-V, 19.8 in PBE0-D3(BJ) and 86.0 in r²SCAN-D4. As free-energy barriers, in ωB97M-V, 8 differences between them of over 0.2 eV (0.68 on average) were 29% off, and 100% had the right sign. So ωB97M-V missed our pass mark (tenfold, with differences under 50% off and 85% right in sign). No transition metal's rate was checked, nor the slowing at low pressure. These rates aren't in the simulation.", "Mo(C6H6)2": {"fastest_at_400_°C": "Mo(C6H6)2 → Mo(C6H6) + C6H6", "doubts": ["Some of these results are doubtful; see the notes after them."], "log10 of a ceiling on the calculated channels' forward rate per second at 200, 300 and 400 °C": {"ωB97M-V": [-17.1, -10.8, -6.5], "PBE0-D3(BJ)": [-18.5, -12.0, -7.5], "r²SCAN-D4": [-19.0, -12.4, -7.8], "ωB97M(2)": [-22.4, -15.2, -10.2], "CCSD(T)": [-21.3, -14.3, -9.4]}, "notes_on_the_results": {"doubts": ["ωB97M-V's energy of Mo(C6H6)2 → Mo(C6H6) + C6H6 is 38 kJ/mol below CCSD(T)'s 370 (both electronic), so the main value is unsure."]}}, "Si2H6": {"fastest_at_400_°C": "Si2H6 → SiH4 + SiH2", "doubts": ["Some of these results are doubtful; see the notes after them."], "log10 of the calculated channels' forward rate per second at 200, 300 and 400 °C": {"ωB97M-V": [-7.6, -3.8, -1.2], "PBE0-D3(BJ)": [-9.8, -5.4, -2.5], "r²SCAN-D4": [-9.9, -5.5, -2.6], "ωB97M(2)": [-8.0, -4.1, -1.5], "CCSD(T)": [-8.0, -4.1, -1.5]}, "notes_on_the_results": {"doubts": ["This molecule is one of the check's. At 327 °C and high pressure, ωB97M-V's rate for single molecules is 25 times too fast."]}}}}, "simulated_growth": {"about": "Simulated every 25 °C. Growth is the metal's atoms a nm² in the last cycle, and counts from 0.15. It's unlimited, as in chemical vapour deposition, if it's over 30 or if a dose of the precursor by itself still deposits over a quarter as much after 200 to 1,900 s of it, on the shared steps, which lack any traps or routes that this cycle's add. That deposit may then still be changing, by tenfold or more. What one reactant deposits otherwise is named at about that share, and etching is a net loss of the metal. Such rates assume an endless supply of gas. Self-limited growth needn't be saturated, since the cycle may clear the residues that stop a reactant by itself. A window is where growth is self-limited, the metal's share of the deposit is within 9 at.% of the film's, the precursor doesn't go on depositing with its residues, and no foreign solid is named. One is named only if it's favoured at the end of every dose (in unlimited growth, of the precursor's), among the elements and the incomplete set of compounds, nearly all binary, that were calculated. The face also has to hold over one atom a nm² of each of its foreign elements, even if only in whole ligands, so a solid may be favoured within a window too. Of several, the one that gains most for each of its atoms is named, though another may be more stable. All four functionals put every checked deposition from a halide, a carbonyl or RuO4 too far uphill, by about half of its enthalpy's mean size, so a lack of growth, or etching, may be false even where they agree.", "doubt": "The precursor's carbon has no sink in the model's main runs, so any that stays shuts the face, and limits the growth by assumption. A lack of deposition by the precursor alone, or a window's upper end, is therefore no sign that it's stable. In the other limit, if its carbon can also become graphite with no barrier, which may be too easy, the precursor alone first goes on depositing at 500 °C in rev-vdW-DF2. Only bare C atoms and chains become graphite, so any other fragments can jam the face, and delay that by over 100 K. ", "rev-vdW-DF2": {"outcomes": {"50 to 100 °C": "no growth of Mo5Si3", "125 to 325 °C": "no growth of Mo5Si3, with solid SiC favoured", "350 °C": "no growth of Mo5Si3, with solid C favoured", "375 to 425 °C": "no growth of Mo5Si3, with solid SiC favoured", "450 to 625 °C": "no growth of Mo5Si3, with solid C favoured", "650 °C": "self-limited growth, off the film's composition, with solid C favoured"}, "°C": [100, 150, 200, 250, 300, 350, 400], "Mo in a cycle": [0, 0, 0, 0, 0, 0, 0.0069], "Si in a cycle": [0, 0, 0, 0, 0, 0, 0.014], "Mo from the precursor alone, with no sink for its carbon": [0, 0, 0, 0, 0, 0, 0], "Mo from the precursor alone, if its residues can form solids, and its carbon graphite, with no barrier": [0, 0, 0, 0, 0, 0, 0], "still_changing_in_the_last_cycle": "425 °C", "C left in broken ligands by its first dose": [10, 10, 10, 10, 11, 12, 15], "at_400_°C_where_the_cycles_give_no_growth": {"left_on_each_nm2": {"Si*": 18, "cyclo[CCCHCHCHCH]*": 2.7, "Mo(cyclo[CCHCHCHCHCH])*": 0.85, "Mo(C6H6)*": 0.18}, "most_limiting_step": "The face is still slowly filling with C, of which the doses remove less than they bring."}}, "r²SCAN+rVV10": {"outcomes": {"50 to 125 °C": "no growth of Mo5Si3", "150 to 525 °C": "no growth of Mo5Si3, with solid SiC favoured", "550 to 625 °C": "no growth of Mo5Si3, with solid C favoured", "650 °C": "no growth of Mo5Si3, with solid SiC favoured"}, "°C": [100, 150, 200, 250, 300, 350, 400], "Mo in a cycle": [0, 0, 0, 0, 0, 0, 0], "Si in a cycle": [0, 0, 0, 0, 0, 0, 0], "Mo from the precursor alone, with no sink for its carbon": [0, 0, 0, 0, 0, 0, 0], "Mo from the precursor alone, if its residues can form solids, and its carbon graphite, with no barrier": [0, 0, 0, 0, 0, 0, 0], "still_changing_in_the_last_cycle": "475 to 500 °C", "C left in broken ligands by its first dose": [10, 10, 10, 10, 10, 11, 13], "at_400_°C_where_the_cycles_give_no_growth": {"left_on_each_nm2": {"Si*": 18, "cyclo[CCCHCHCHCH]*": 1.8, "Mo(cyclo[CCHCHCHCHCH])*": 1.5, "Mo(C6H6)*": 0.25}, "most_limiting_step": "Mo(cyclo[CCHCHCHCHCH])* → Mo* + cyclo[CCHCHCHCHCH]*, in the dose and purge of Si2H6. Its barrier on the bare face is 2.52 eV. Made ten times faster both ways, it raises the growth a few cycles later from 0.00026 to 0.0022, the most of 2 tried that pile up no residue. Over the last 20 of 200 more cycles the mean growth is 0.0016 with that haste, and 0.00026 without. It makes a bare adatom, which real growth may not need."}}, "optB88-vdW": {"outcomes": {"50 to 100 °C": "no growth of Mo5Si3", "125 to 425 °C": "no growth of Mo5Si3, with solid SiC favoured", "450 to 650 °C": "no growth of Mo5Si3, with solid C favoured"}, "°C": [100, 150, 200, 250, 300, 350, 400], "Mo in a cycle": [0, 0, 0, 0, 0, 0.0071, 0], "Si in a cycle": [0, 0, 0, 0, 0, 0.014, 0], "Mo from the precursor alone, with no sink for its carbon": [0, 0, 0, 0, 0, 0, 0.027], "Mo from the precursor alone, if its residues can form solids, and its carbon graphite, with no barrier": [0, 0, 0, 0, 0, 0, 0.027], "still_changing_in_the_last_cycle": "375 and 650 °C", "C left in broken ligands by its first dose": [10, 10, 10, 10, 11, 12, 13], "at_400_°C_where_the_cycles_give_no_growth": {"left_on_each_nm2": {"Si*": 15, "cyclo[CCCHCHCHCH]*": 4.2}, "most_limiting_step": "The face is still slowly filling with C, of which the doses remove less than they bring."}}, "RPBE": {"outcomes": {"50 to 650 °C": "no growth of Mo5Si3"}, "°C": [100, 150, 200, 250, 300, 350, 400], "Mo in a cycle": [0, 0, 0, 0, 0, 0, 0], "Si in a cycle": [0, 0, 0, 0, 0, 0, 0], "Mo from the precursor alone, with no sink for its carbon": [0, 0, 0, 0, 0, 0, 0], "Mo from the precursor alone, if its residues can form solids, and its carbon graphite, with no barrier": [0, 0, 0, 0, 0, 0, 0], "C left in broken ligands by its first dose": [0, 0, 0, 0, 0, 0, 0], "at_400_°C_where_the_cycles_give_no_growth": {"left_on_each_nm2": {"Si*": 14}, "most_limiting_step": "Mo(C6H6)2* → Mo(cyclo[CCHCHCHCHCH])(C6H6)* + H*, in the dose and purge of Mo(C6H6)2. Its barrier on the bare face is 1.42 eV. Made ten times faster both ways, it raises the growth a few cycles later from 4e-08 to 1.9e-07, the most of 15 tried that pile up no residue. Over the last 20 of 200 more cycles the mean growth is 3.9e-07 with that haste, and 3.9e-08 without."}}, "rev-vdW-DF2, if every adsorbate crowds every other": {"50 to 150 °C": "no growth of Mo5Si3", "175 to 325 °C": "no growth of Mo5Si3, with solid SiC favoured", "350 to 375 °C": "no growth of Mo5Si3, with solid C favoured", "400 to 450 °C": "no growth of Mo5Si3, with solid SiC favoured", "475 to 650 °C": "no growth of Mo5Si3, with solid C favoured"}}, "one_simulated_cycle": {"about": "Cycle 21 of rev-vdW-DF2's simulation at 650 °C, on each nm². Only the largest amounts are given.", "doses": [{"dose": "Mo(C6H6)2", "gases_given_off_less_taken_up": {"C2H2(g)": 0.36, "Mo(C6H6)2(g)": -0.23, "H2(g)": 0.066}, "left_after_its_purge": {"Si*": 18, "cyclo[CCCHCHCHCH]*": 3.5, "C*": 0.9, "C2*": 0.23}, "change_in_solids": {"MoSi2(s)": 0.23}}, {"dose": "Si2H6", "gases_given_off_less_taken_up": {"C2H2(g)": 1.0, "H2(g)": 0.61, "Si2H6(g)": -0.23}, "left_after_its_purge": {"Si*": 18, "cyclo[CCCHCHCHCH]*": 3.0, "C*": 1.2, "C2*": 0.46}, "change_in_solids": {}}]}, "simulated_window_up_to_400_°C": {"rev-vdW-DF2": "none", "r²SCAN+rVV10": "none", "optB88-vdW": "none", "RPBE": "none", "agreement": "No functional has one.", "rev-vdW-DF2, if every adsorbate crowds every other": "none"}}